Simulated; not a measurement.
{"material": "A free film of polar orthorhombic (Pca2₁) ZrO2 with (110) faces, 8 layers of cations thick, at its crystal's own lattice, with 1 × (O replaced by NH) on each face of the cell", "series": ["A free film of polar orthorhombic (Pca2₁) ZrO2 with (110) faces, 8 layers of cations thick, at its crystal's own lattice, with both faces ended alike. What changes is the ending.", "A free film of a compound in the phase polar orthorhombic (Pca2₁) with (110) faces, 8 layers of cations thick, at its crystal's own lattice, with 1 × (O replaced by NH) on each face of the cell. What changes is the compound.", "A free film of ZrO2 with faces that come from the fluorite cube's {110}, 8 layers of cations thick, at its crystal's own lattice, with 1 × (O replaced by NH) on each face of the cell. What changes is the phase and its face.", "A free film of polar orthorhombic (Pca2₁) ZrO2 with (110) faces, 8 layers of cations thick, at its crystal's own lattice, with n × (O replaced by NH) on each face of the cell. What changes is the number n."], "method": "Plane-wave PAW DFT in VASP 6.6.1, with static nuclei and a 600 eV cutoff, on a neutral periodic film of Zr16O30N2H2 with 14 Å of vacuum and a dipole correction. It was cut from the crystal's r²SCAN+rVV10 structure (indexed on a cell of 5.273, 5.062 and 5.085 Å at 90.0°, 90.0° and 90.0°), with a face of 5.085 × 7.310 Å at 90.0°. Energies are on a 2×1 k-mesh that is shifted off Γ. Levels are on a 2×2 one with Γ, which can miss a band's edge, and so are HSE06's energies, as differences from r²SCAN+rVV10's. One-shot HSE06 is HSE06's energy and levels on r²SCAN+rVV10's orbitals, without self-consistency. There is no vibrational energy, substrate or electrode. The learned potential PET-MAD, with an electrostatic term of ours, relaxed 429 arrangements of a face on 1 cut of the crystal, with the inside held, and then 39 whole films. With its steps, r²SCAN+rVV10 relaxed 1 structure. No larger cell was searched, and no other phase unless the film fell into it. Every atom was free, with no symmetry. The other functionals' values are single points on that structure and on its crystal's. By our own marks, a film keeps its phase if at most a twentieth of its middle layers' bonds break, as few are new, and as vectors they lie within 0.35 Å of the crystal's on average. A bond that moves by over 1.2 Å counts as broken.", "known_errors": ["We have no measured energy for this sort of ending.", "The crystals' ionisation energies in HSE06, one-shot or self-consistent, against 9 from photoemission on oxides and GaN: 7% off on average (our mark is 10%), and 3 are too large in size; the changes between them are 71% off (mark 50%), and 24 of 27 go the right way. This missed our marks.", "A search with twice the effort, from another seed, found a lower form, by over 0.02 J/m², in 3 of 34 films with an ending or moved ions that keep their phase. The largest gain was 0.09 J/m², or 8% of their mean surface energy.", "The records give the forms so found, but a film with no such start may have missed as much.", "With hydrogen on the faces, the levels depend on which of several nearly tied arrangements is lowest. In 33 of our first 94 watered films with several forms, those within 0.1 eV of each other differed by over 0.5 eV in the vacuum's step, and by up to 1.9 eV, or 30% of an ionisation energy.", "In PBEsol, Quantum ESPRESSO's energies for each area differ from VASP's by 1.1% on average, in 82 of our bare films.", "On average over the 319 of our bare ZrO2 films that had both, one-shot HSE06 differs from self-consistent HSE06 by 0.2% in the energy for each area, +0.05 eV (+0.6%) in the ionisation energy and +0.12 eV (+2.4%) in the gap."], "thickness_at_the_crystal's_density_nm": 1.46, "r²SCAN+rVV10_phase": "Of the 78 bonds that its middle has as cut, it has broken 0, and it has made 0 new. As vectors they lie 0.07 Å from the crystal's. The coordination there is 6.8. So it keeps its phase.", "energies": {"about": "The film's energy over that of its crystal and the gases, for the area of its two faces, so it's their mean. The cell takes up 2 NH3 and gives off 2 H2O, as free molecules at 0 K.", "surface_energy_J_per_m2": {"r²SCAN+rVV10": 2.388, "r²SCAN": 2.172, "PBEsol": 1.996, "LDA": 2.183, "one-shot HSE06": 2.011, "HSE06": 2.01, "spread_as_percent_of_the_main_value": 16}, "the_compound's_usual_phase": "monoclinic (P2₁/c)", "the_film's_energy_over_that_phase's_crystal_and_the_gases_meV_per_cation": {"r²SCAN+rVV10": 727.2, "r²SCAN": 679.6, "PBEsol": 631.0, "LDA": 673.0, "one-shot HSE06": 645.6, "HSE06": 645.6}, "its_own_crystal's_part_of_that_meV_per_cation": {"r²SCAN+rVV10": 34.8, "r²SCAN": 50.0, "PBEsol": 52.3, "LDA": 40.1, "one-shot HSE06": 62.4, "HSE06": 62.7}, "coverage": "2.69 × (O replaced by NH) per nm²", "energy_of_the_change_from_the_bare_film_eV": {"for": "each (O replaced by NH)", "r²SCAN+rVV10": 1.167, "r²SCAN": 1.201, "PBEsol": 1.089, "LDA": 1.068, "one-shot HSE06": 1.113, "HSE06": 1.115, "methods_agree_on_the_sign": "yes"}}, "r²SCAN+rVV10_stress": {"about": "The film's stress beyond its crystal's, as the mean of its two faces. It's positive where a face would shrink, and x is along the cell's first axis.", "surface_stress_N_per_m": {"xx": -2.71, "yy": 0.45, "xy": -0.02}}, "r²SCAN+rVV10_polarisation": {"cations'_mean_shift_against_the_anions_along_x_y_and_the_normal_A": {"in_the_crystal": [-0.289, 0.0, 0.0], "in_the_film's_middle": [-0.284, 0.0, 0.0]}, "about_that_shift": "The film's is the crystal's, plus the mean change in each middle cation's offset from the centre of the 8 anions that are its nearest in the unstrained crystal.", "that_shift_in_the_middle_along_the_crystal's_as_percent_of_it": 98}, "levels_eV": {"the_top's_vacuum_over_the_bottom's": {"r²SCAN+rVV10": 0.01, "r²SCAN": 0.01, "PBEsol": 0.01, "LDA": 0.01, "HSE06": 0.0}, "about_the_edges": "Against the vacuum beside each face. The film's own edges are its last filled and first empty levels, wherever in the film they lie. The crystal's edges are those of the bulk, placed by the mean potential at the middle layers' cations, so they leave out surface states and confinement.", "the_film's_own_edges": {"r²SCAN+rVV10": {"top": {"ionisation_energy": 5.52, "electron_affinity": 1.72}, "bottom": {"ionisation_energy": 5.52, "electron_affinity": 1.72}, "gap": 3.79}, "one-shot HSE06": {"top": {"ionisation_energy": 6.11, "electron_affinity": 1.28}, "bottom": {"ionisation_energy": 6.11, "electron_affinity": 1.28}, "gap": 4.83}, "HSE06": {"top": {"ionisation_energy": 6.06, "electron_affinity": 1.3}, "bottom": {"ionisation_energy": 6.06, "electron_affinity": 1.3}, "gap": 4.76}}, "the_crystal's_edges": {"r²SCAN+rVV10": {"top": {"ionisation_energy": 6.02, "electron_affinity": 1.64}, "bottom": {"ionisation_energy": 6.02, "electron_affinity": 1.64}, "gap": 4.38}, "one-shot HSE06": {"top": {"ionisation_energy": 6.77, "electron_affinity": 1.16}, "bottom": {"ionisation_energy": 6.77, "electron_affinity": 1.16}, "gap": 5.61}, "HSE06": {"top": {"ionisation_energy": 6.69, "electron_affinity": 1.19}, "bottom": {"ionisation_energy": 6.69, "electron_affinity": 1.18}, "gap": 5.5}}, "change_in_the_crystal's_ionisation_energy_from_the_bare_film_as_the_faces'_mean": {"r²SCAN+rVV10": -0.09, "one-shot HSE06": -0.08, "HSE06": -0.09, "methods_agree_on_the_sign": "yes"}}, "r²SCAN+rVV10_structure": {"about": "Coordinations are Hoppe's effective ones, with their weighted bond lengths. An anion's charge is Bader's, with its hydrogens'. A face's anions are those down to 1.2 Å under its outer layer of cations.", "space_group_within_0.05_A": "P2_1", "its_cut_leaves_two_like_faces": true, "the_crystal": {"coordination": 6.8, "bond_A": 2.148, "bader_charge_e": 2.68, "anions": ["4 O on 3 cations at 2.12 Å, -1.33 e", "4 O on 4 cations at 2.19 Å, -1.35 e"]}, "layers_of_cations_from_the_top": {"coordination": [5.3, 6.5, 6.9, 6.8, 6.8, 6.9, 6.5, 5.3], "bond_A": [2.09, 2.143, 2.146, 2.147, 2.148, 2.146, 2.143, 2.09], "bader_charge_e": [2.57, 2.65, 2.68, 2.68, 2.68, 2.68, 2.65, 2.57]}, "spacings_between_them_A": [1.358, 2.192, 1.522, 2.111, 1.522, 2.193, 1.357], "their_changes_from_the_crystal's_percent": [-15.2, 6.9, -4.9, 2.9, -4.9, 6.9, -15.2], "each_face's_anions_and_any_foreign_ones_inside": {"top": ["1 NH on 3 cations at 2.27 Å, -1.20 e", "1 O on 2 cations at 2.02 Å, -1.27 e", "3 O on 3 cations at 2.10 Å, -1.33 e"], "bottom": ["1 NH on 3 cations at 2.27 Å, -1.20 e", "1 O on 2 cations at 2.02 Å, -1.27 e", "3 O on 3 cations at 2.10 Å, -1.33 e"]}, "cell_A": [[5.085, 0.0, 0.0], [0.0, 7.31, 0.0], [0.0, 0.0, 28.8]], "fractional_positions": {"H": "0.3555 0.5198 0.7570; 0.8551 0.7242 0.2430", "N": "0.5096 0.5216 0.7346; 0.0091 0.7220 0.2655", "O": "0.0696 0.1217 0.7275; 0.9927 0.5090 0.7191; 0.5780 0.0038 0.7092; 0.1029 0.7971 0.6807; 0.5009 0.2945 0.6552; 0.6039 0.6836 0.6518; 0.9966 0.2820 0.6504; 0.4981 0.9998 0.6031; 0.1070 0.6070 0.6009; 0.9967 0.9854 0.5976; 0.6073 0.4859 0.5718; 0.1083 0.2787 0.5554; 0.4982 0.7800 0.5282; 0.6073 0.1573 0.5254; 0.9982 0.7624 0.5243; 0.4982 0.4812 0.4755; 0.1073 0.0862 0.4744; 0.9982 0.4635 0.4716; 0.6085 0.9649 0.4444; 0.1071 0.7577 0.4280; 0.4967 0.2581 0.4022; 0.6069 0.6366 0.3990; 0.9981 0.2439 0.3968; 0.4965 0.9617 0.3494; 0.1037 0.5597 0.3480; 0.0008 0.9491 0.3447; 0.6026 0.4466 0.3192; 0.0770 0.2397 0.2906; 0.4923 0.7345 0.2808; 0.5688 0.1224 0.2724", "Zr": "0.7463 0.7470 0.7132; 0.7631 0.2782 0.7121; 0.2432 0.0495 0.6658; 0.2503 0.5259 0.6653; 0.7432 0.2338 0.5922; 0.7501 0.7577 0.5867; 0.2471 0.0103 0.5388; 0.2463 0.5260 0.5344; 0.7463 0.7174 0.4655; 0.7470 0.2334 0.4611; 0.2503 0.4859 0.4132; 0.2432 0.0097 0.4077; 0.7500 0.7177 0.3345; 0.7431 0.1941 0.3341; 0.2629 0.9655 0.2878; 0.2460 0.4964 0.2866"}}, "run_times": ["a crystal's r²SCAN+rVV10 relaxation in VASP, with steps from PET-MAD, 2 runs (12 atoms): 274 to 1,361 s each on 16 vCPUs (AMD EPYC).", "a search of the faces with the learned potential PET-MAD, 5 runs (48 to 50 atoms): 100 to 182 s each on 16 vCPUs (AMD EPYC, Intel Xeon).", "a film's r²SCAN+rVV10 relaxation in VASP, with steps from PET-MAD, 2 runs (48 to 50 atoms): 347 to 422 s each on 16 vCPUs (AMD EPYC).", "relaxations with the learned potential PET-MAD, 4 runs (48 to 50 atoms): 29 to 105 s each on 8 vCPUs (AMD EPYC, Intel Xeon).", "a film's single points in VASP, in r²SCAN+rVV10, r²SCAN, PBEsol and the LDA, with Bader's charges by critic2, 2 runs (48 to 50 atoms): 506 to 791 s each on 16 vCPUs (AMD EPYC, Intel Xeon).", "a film's one-shot HSE06 single point in VASP, after one in r²SCAN+rVV10, 2 runs (48 to 50 atoms): 756 to 837 s each on 16 vCPUs (AMD EPYC, Intel Xeon).", "a film's HSE06 single point in VASP, after one in r²SCAN+rVV10, 2 runs (48 to 50 atoms): 3,651 to 5,219 s each on 32 vCPUs (AMD EPYC).", "a crystal's single points in VASP, in r²SCAN+rVV10, r²SCAN, PBEsol and the LDA, with Bader's charges by critic2 (12 atoms): 159 s on 8 vCPUs (AMD EPYC).", "a crystal's one-shot HSE06 single point in VASP, after one in r²SCAN+rVV10, 3 runs (12 atoms): 171 to 278 s each on 8 vCPUs (AMD EPYC).", "a crystal's HSE06 single point in VASP, after one in r²SCAN+rVV10, 3 runs (12 atoms): 888 to 1,197 s each on 32 vCPUs (AMD EPYC).", "a crystal's single points in VASP, in r²SCAN+rVV10, r²SCAN, PBEsol and the LDA, with Bader's charges by critic2, 2 runs (12 atoms): 179 to 240 s each on 16 vCPUs (AMD EPYC).", "a molecule's r²SCAN+rVV10 relaxation in VASP, and its single points in the other functionals, 2 runs (3 to 4 atoms): 344 to 457 s each on 16 vCPUs (AMD EPYC, Intel Xeon)."]}